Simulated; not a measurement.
{"material": "amorphous SiO₂/largely crystalline HfO₂ with an oxide layer of 50% B and 50% Mo", "family": "dipole layers between amorphous silica and largely crystalline hafnia", "design": {"dopant": "Mo", "codopant": "B", "share": 50}, "added_cations_1e14_per_cm2": {"B": 3.63, "Mo": 3.63}, "method": "Learned potentials made this structure. NEP89 quenched the two films, and PET-MAD relaxed them, and then, with every mass set to 25 u, melted the middle of the stack at 5000 K, held it at 3200 K for 4.5 ps, cooled it to 1400 K in 9 ps and then to 100 K, and relaxed it. r²SCAN at 500 eV (PAW, Γ point, dipole correction) then relaxed it for up to 12 steps, towards 0.12 eV/Å. Atoms tagged 0 stayed where the potentials put them, and those tagged 2 moved as one body. The undoped stacks' and crystalline oxides' values were calculated beforehand in the DFT code, with the same PAW files. A threshold shift is the vacuum step of a blank, which is the same stack with a layer of HfO₂, less this stack's.", "check_against_measurements": "This method missed its check: for six elements, differences between mean shifts were 0.32 V off, where 0.25 was allowed and predicting no change gives 0.44. That supports a large change's direction, and not its size. The other quantities are unchecked. No measured shift was compared for B. No measured shift was compared for Mo.", "limits": "There is no silicon channel, gate metal or fixed charge, and the layer was put at the interface by hand. The potentials have no explicit long-range electrostatics. PET-MAD's energies favour large dipoles more than r²SCAN's do, so it probably exaggerates differences between layers. The slab's free faces can set its gap. The melt's height is fixed by an assumed volume for each oxide, which the added thickness mostly repeats.", "note": "This is one small glass. Its step scatters from glass to glass by 0.6 to 1.2 V, depending on the layer, so only the mean of many is a prediction. A state's shares are as the DFT code divides it among the atoms, and another division would give other shares.", "zero_of_the_shifts": "The blank only adds HfO₂ to HfO₂, which should shift nothing, yet its vacuum step lies 0.26 ± 0.05 V from that of the stack with no layer, for an unknown cause. So the zero of these shifts is unsure by about that much, and those from the blank were mostly more negative than the measured ones. This layer's mean shift is negative from the blank and positive from the stack with no layer, so the calculation doesn't show which way it moves a threshold.", "threshold_shift_of_all_cells_V": {"mean": -0.224, "standard_error": 0.072, "cells": 122, "mean_from_the_stack_with_no_layer": 0.048}, "r2SCAN": {"vacuum_step_hafnia_less_silica_eV": -0.7, "slab_gap_eV": 2.073, "highest_filled_state_shares": {"O": 0.95, "Si": 0.0, "Hf": 0.05, "Mo": 0.0, "B": 0.0}, "lowest_empty_state_shares": {"O": 0.36, "Si": 0.02, "Hf": 0.0, "Mo": 0.62, "B": 0.0}, "threshold_shift_V": -0.316, "largest_force_left_eV_per_angstrom": 0.107, "dopants": {"B": {"effective_coordination_number": 3.12, "oxygen_bond_angstrom": 1.384, "share_of_its_oxygens_on_Si": 0.23, "share_of_its_oxygens_on_Hf": 0.46}, "Mo": {"effective_coordination_number": 4.57, "oxygen_bond_angstrom": 1.828, "share_of_its_oxygens_on_Si": 0.37, "share_of_its_oxygens_on_Hf": 0.21}}, "Si_O_Si_bridges": 41, "oxygens_on_one_Si": 14, "O_O_bonds": 0}, "structure_from_the_learned_potentials": {"cell_angstrom": [10.5, 10.5, 30.0], "elements": "O Si O O O Si Si Si Si O O Si O O O O Si O O O O O O Si O Si O O O O O Si O O O O Si O O Si O O Si O Si Si O O O Si Si Si Si O Si Si O Si O O O Si Si O O O O O O O O O O Hf O O O Hf Hf Hf O O O Hf O O O O Hf Hf Hf Hf O Hf Hf O O O O O Hf Hf O O O Hf Hf Hf O O O O O O O Hf O O O O O O O Hf O O Hf Hf Hf O O Hf O O O O Hf O O O O O O Hf O O O Mo O O O O O B Mo O B O O B O O O Mo O B O O O Mo", "tags": "10011101111111000001100011010111011110101011100001010001110100000111000122221112212121111111212211222121222122221112111221121212211122112211221211111111111111111111111111", "positions_angstrom": [[5.164, 3.092, 12.331], [4.524, 10.298, 5.98], [1.972, 4.996, 6.526], [3.153, 10.417, 9.93], [3.753, 5.029, 11.212], [3.027, 4.103, 10.076], [3.104, 3.962, 7.096], [9.85, 6.633, 12.388], [5.928, 8.83, 11.38], [1.088, 8.895, 9.996], [8.331, 6.199, 12.785], [1.991, 9.846, 10.929], [1.813, 10.343, 14.133], [7.565, 2.535, 9.985], [4.598, 0.019, 7.618], [3.506, 0.895, 5.317], [0.924, 6.164, 6.991], [7.426, 4.479, 6.373], [9.435, 8.549, 8.69], [0.404, 5.411, 12.456], [5.746, 1.049, 10.862], [1.912, 10.171, 6.921], [0.801, 6.593, 8.56], [9.848, 1.529, 6.324], [10.193, 7.659, 13.616], [9.139, 2.516, 12.964], [3.828, 8.836, 5.756], [8.059, 1.332, 12.292], [4.62, 3.964, 6.429], [1.389, 4.231, 10.217], [6.575, 7.387, 11.242], [0.089, 7.739, 9.507], [3.237, 8.404, 8.274], [3.602, 2.594, 10.299], [8.685, 4.09, 20.599], [7.563, 10.368, 14.175], [4.468, 1.884, 11.483], [7.57, 10.186, 7.573], [8.422, 3.4, 14.037], [2.565, 8.672, 6.8], [7.209, 9.827, 11.813], [9.697, 3.078, 6.731], [4.507, 4.559, 12.591], [9.076, 5.702, 15.695], [9.556, 3.74, 19.186], [2.15, 1.126, 6.2], [9.974, 0.565, 7.637], [9.91, 5.659, 6.607], [6.497, 2.114, 6.96], [6.943, 6.019, 11.99], [7.138, 0.727, 6.39], [7.379, 1.119, 10.67], [8.919, 4.444, 7.079], [8.658, 4.427, 8.697], [4.135, 9.626, 8.903], [7.36, 4.053, 9.558], [5.342, 9.108, 9.889], [0.66, 4.039, 11.642], [6.092, 4.233, 8.575], [5.053, 8.981, 12.726], [2.488, 2.455, 7.096], [8.942, 10.105, 8.455], [6.124, 3.7, 7.032], [1.508, 7.546, 6.317], [8.492, 1.073, 5.545], [7.177, 4.922, 10.861], [8.459, 0.211, 9.88], [9.893, 7.145, 10.854], [3.309, 4.565, 8.561], [6.03, 0.002, 5.444], [0.724, 1.404, 5.467], [5.716, 5.582, 12.935], [3.618, 2.665, 22.865], [5.368, 3.782, 23.147], [0.121, 5.192, 22.665], [5.361, 5.152, 24.616], [5.226, 6.591, 20.391], [5.664, 2.783, 19.444], [4.774, 4.748, 17.207], [7.12, 1.199, 24.256], [7.118, 10.442, 22.674], [4.004, 1.856, 20.081], [1.867, 10.402, 24.628], [2.034, 2.619, 19.419], [7.115, 7.916, 22.857], [5.309, 9.406, 20.989], [2.126, 9.008, 20.995], [8.156, 8.446, 15.786], [4.868, 7.927, 18.817], [3.612, 0.008, 20.563], [6.935, 5.512, 20.527], [4.05, 0.773, 17.073], [3.606, 5.192, 22.665], [8.038, 3.925, 15.969], [8.871, 3.78, 23.15], [8.864, 5.155, 24.617], [2.462, 1.629, 17.7], [3.565, 4.251, 18.926], [8.873, 10.403, 24.626], [5.368, 10.403, 24.63], [5.365, 9.033, 23.157], [3.442, 5.444, 20.577], [3.615, 10.441, 22.673], [4.062, 10.372, 15.166], [0.12, 2.665, 22.867], [3.611, 6.444, 24.25], [1.868, 3.783, 23.153], [0.309, 9.929, 20.361], [0.12, 10.443, 22.669], [0.114, 7.917, 22.86], [5.372, 2.345, 24.676], [1.86, 7.596, 24.68], [0.029, 2.485, 19.374], [6.253, 4.514, 15.908], [4.012, 9.876, 18.593], [3.619, 1.196, 24.256], [8.46, 6.766, 20.7], [8.948, 9.518, 20.986], [6.104, 10.201, 16.727], [1.871, 2.345, 24.683], [5.366, 7.593, 24.678], [8.318, 10.401, 18.072], [6.845, 1.327, 19.869], [7.113, 6.446, 24.246], [2.953, 7.293, 19.443], [7.111, 5.191, 22.661], [7.174, 9.926, 20.178], [8.866, 9.033, 23.153], [0.12, 1.194, 24.257], [5.149, 2.371, 17.517], [3.483, 4.489, 13.815], [10.301, 6.13, 20.718], [7.122, 2.666, 22.862], [8.861, 7.595, 24.677], [6.723, 8.498, 18.93], [0.511, 7.885, 19.842], [1.864, 9.033, 23.153], [3.613, 7.916, 22.866], [2.562, 2.4, 14.658], [2.06, 3.917, 21.037], [1.865, 5.153, 24.627], [8.869, 2.346, 24.683], [0.179, 10.28, 18.466], [0.114, 6.447, 24.25], [6.361, 4.615, 18.772], [8.708, 3.619, 17.821], [9.718, 3.26, 11.648], [3.52, 9.291, 13.785], [3.559, 1.011, 12.517], [1.174, 0.579, 11.608], [7.574, 1.81, 16.049], [5.392, 4.05, 21.082], [0.262, 7.797, 16.453], [9.652, 10.424, 17.64], [1.663, 1.414, 13.312], [9.677, 0.079, 16.278], [1.896, 7.663, 20.308], [4.758, 6.693, 17.341], [3.236, 4.132, 16.109], [7.601, 0.078, 12.9], [1.693, 3.104, 12.433], [2.551, 8.928, 12.142], [1.807, 6.573, 21.251], [7.7, 0.082, 16.15], [1.743, 0.901, 20.51], [3.093, 3.698, 14.864], [10.342, 1.658, 13.658], [0.041, 5.057, 19.113], [3.252, 7.853, 14.571], [9.524, 7.412, 15.397]]}, "structure_after_r2SCAN": {"cell_angstrom": [10.5, 10.5, 30.0], "elements": "O Si O O O Si Si Si Si O O Si O O O O Si O O O O O O Si O Si O O O O O Si O O O O Si O O Si O O Si O Si Si O O O Si Si Si Si O Si Si O Si O O O Si Si O O O O O O O O O O Hf O O O Hf Hf Hf O O O Hf O O O O Hf Hf Hf Hf O Hf Hf O O O O O Hf Hf O O O Hf Hf Hf O O O O O O O Hf O O O O O O O Hf O O Hf Hf Hf O O Hf O O O O Hf O O O O O O Hf O O O Mo O O O O O B Mo O B O O B O O O Mo O B O O O Mo", "tags": "10011101111111000001100011010111011110101011100001010001110100000111000122221112212121111111212211222121222122221112111221121212211122112211221211111111111111111111111111", "positions_angstrom": [[5.189, 3.071, 12.297], [4.524, 10.298, 5.98], [1.972, 4.996, 6.526], [3.169, 10.42, 9.921], [3.718, 4.98, 11.21], [3.039, 4.045, 10.057], [3.104, 3.962, 7.096], [9.883, 6.523, 12.345], [5.956, 8.698, 11.298], [1.091, 8.91, 9.93], [8.333, 6.235, 12.77], [2.009, 9.806, 10.892], [1.935, 10.193, 14.075], [7.548, 2.469, 9.927], [4.598, 0.019, 7.618], [3.506, 0.895, 5.317], [0.924, 6.164, 6.991], [7.426, 4.479, 6.373], [9.435, 8.549, 8.69], [0.307, 5.209, 12.325], [5.766, 0.992, 10.865], [1.912, 10.171, 6.921], [0.801, 6.593, 8.56], [9.848, 1.529, 6.324], [10.399, 7.425, 13.604], [9.239, 2.307, 12.899], [3.828, 8.836, 5.756], [8.086, 1.179, 12.278], [4.62, 3.964, 6.429], [1.401, 4.081, 10.146], [6.605, 7.261, 11.078], [0.09, 7.741, 9.499], [3.237, 8.404, 8.274], [3.662, 2.555, 10.253], [9.061, 3.529, 20.475], [7.893, 10.011, 14.06], [4.504, 1.854, 11.459], [7.57, 10.186, 7.573], [8.57, 3.276, 13.923], [2.565, 8.672, 6.8], [7.217, 9.692, 11.743], [9.697, 3.078, 6.731], [4.513, 4.526, 12.575], [9.324, 5.389, 15.661], [9.931, 3.19, 19.069], [2.15, 1.126, 6.2], [9.974, 0.565, 7.637], [9.91, 5.659, 6.607], [6.497, 2.114, 6.96], [6.967, 5.965, 11.955], [7.138, 0.727, 6.39], [7.387, 1.072, 10.661], [8.919, 4.444, 7.079], [8.658, 4.427, 8.697], [4.135, 9.626, 8.903], [7.367, 4.005, 9.551], [5.352, 9.068, 9.841], [0.662, 3.843, 11.556], [6.092, 4.233, 8.575], [5.075, 8.757, 12.64], [2.488, 2.455, 7.096], [8.942, 10.105, 8.455], [6.124, 3.7, 7.032], [1.508, 7.546, 6.317], [8.492, 1.073, 5.545], [7.258, 4.795, 10.912], [8.493, 0.183, 9.891], [9.936, 7.141, 10.856], [3.309, 4.565, 8.561], [6.03, 0.002, 5.444], [0.724, 1.404, 5.467], [5.71, 5.575, 12.881], [4.008, 2.091, 22.757], [5.758, 3.208, 23.038], [0.512, 4.618, 22.556], [5.752, 4.579, 24.507], [5.645, 6.064, 20.321], [5.973, 2.29, 19.312], [5.094, 4.337, 17.148], [7.511, 0.625, 24.148], [7.509, 9.868, 22.566], [4.318, 1.338, 19.941], [2.257, 9.829, 24.52], [2.353, 2.095, 19.322], [7.506, 7.342, 22.749], [5.681, 8.85, 20.858], [2.528, 8.459, 20.887], [8.418, 8.121, 15.779], [5.278, 7.453, 18.795], [3.984, -0.502, 20.472], [7.344, 4.966, 20.432], [4.383, 0.294, 17.019], [3.997, 4.619, 22.556], [8.309, 3.59, 15.908], [9.262, 3.207, 23.041], [9.255, 4.581, 24.508], [2.786, 1.172, 17.569], [3.964, 3.732, 18.855], [9.264, 9.829, 24.518], [5.759, 9.83, 24.521], [5.756, 8.46, 23.048], [3.853, 4.915, 20.499], [4.005, 9.867, 22.564], [4.22, 10.021, 15.091], [0.511, 2.092, 22.759], [4.002, 5.87, 24.142], [2.259, 3.209, 23.045], [0.682, 9.346, 20.246], [0.51, 9.869, 22.56], [0.505, 7.343, 22.752], [5.762, 1.772, 24.567], [2.251, 7.022, 24.571], [0.346, 1.891, 19.244], [6.512, 4.11, 15.798], [4.357, 9.359, 18.515], [4.01, 0.622, 24.148], [8.881, 6.199, 20.6], [9.325, 8.977, 20.872], [6.438, 9.875, 16.626], [2.261, 1.771, 24.575], [5.757, 7.019, 24.57], [8.624, 10.049, 17.984], [7.098, 0.809, 19.802], [7.504, 5.872, 24.137], [3.357, 6.736, 19.361], [7.501, 4.618, 22.552], [7.556, 9.432, 20.081], [9.257, 8.46, 23.044], [0.511, 0.62, 24.148], [5.462, 1.918, 17.385], [3.509, 4.411, 13.809], [10.723, 5.562, 20.622], [7.513, 2.093, 22.754], [9.252, 7.022, 24.568], [7.144, 8.007, 18.822], [0.918, 7.318, 19.736], [2.255, 8.46, 23.045], [4.004, 7.342, 22.758], [2.619, 2.304, 14.616], [2.432, 3.377, 20.936], [2.255, 4.58, 24.518], [9.26, 1.772, 24.574], [0.476, 9.72, 18.363], [0.505, 5.874, 24.141], [6.732, 4.109, 18.656], [9.093, 3.177, 17.699], [9.78, 2.973, 11.527], [3.54, 9.042, 13.707], [3.605, 0.972, 12.481], [1.206, 0.511, 11.595], [7.928, 1.479, 15.904], [5.769, 3.514, 20.974], [0.55, 7.461, 16.407], [9.96, 10.007, 17.565], [1.762, 1.298, 13.301], [9.987, -0.273, 16.207], [2.302, 7.116, 20.221], [5.177, 6.266, 17.288], [3.464, 3.918, 16.097], [7.724, -0.146, 12.827], [1.718, 3.0, 12.409], [2.588, 8.825, 12.043], [2.206, 6.034, 21.181], [8.038, -0.254, 16.039], [2.098, 0.341, 20.367], [3.21, 3.567, 14.85], [10.419, 1.468, 13.642], [0.495, 4.452, 19.04], [3.223, 7.576, 14.418], [9.785, 7.093, 15.377]]}, "run_times": ["melt and quench of 2 cells with the learned potential PET-MAD, 64 runs (170 atoms): 2,168 to 5,358 s each on 4 vCPUs (AMD EPYC, Intel Xeon).", "r²SCAN relaxation, 128 runs (170 atoms): 112 to 1,341 s each on 16 vCPUs (AMD EPYC, Intel Xeon).", "HSE06 single point, 4 runs (170 atoms): 652 to 922 s each on 16 vCPUs (AMD EPYC, Intel Xeon)."]}